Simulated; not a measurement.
{"formula": "MnPd6Sn", "space_group": "P4/mmm", "property": "Mössbauer parameters", "of": {"nucleus": "119Sn"}, "method": {"name": "r²SCAN", "program": "dft", "known_error": "In our tests its isomer shifts missed 27 measured ones by 0.12 mm/s on average, and its splittings were typically a quarter off, and too large for tin(II)."}, "notes": ["The parameters are for atoms at rest. Velocities are for the γ ray of 23.87 keV. The splitting has the sign of eQVzz, for the excited level's tabulated quadrupole moment Q of −132 mb (Stone, IAEA, INDC(NDS)-0833, 2021).", "The hyperfine field rests on the calculated magnetic order, leaves out its orbital and dipolar parts, and isn't given as a value. At Sb in Pd₂MnSb it was 15% too large (Phys. Rev. C 13, OSTI 7362589).", "The isomer shift is against CaSnO₃ or SnO₂, from the density at the nucleus by a straight line that is fitted to the measured shifts of 27 sites. How well it ranks similar crystals hasn't been tested.", "Spin–orbit coupling is left out, which can move the gradients at and beside Sn. In our tests it moved some heavy elements' by next to nothing, and Bi's in Bi₂Se₃ by over half.", "The gradients are those of the magnetic state, whose order, uneven filling of the orbitals or slight distortion can give a site a gradient or an asymmetry that the structure's symmetry forbids.", "The remaining notes are on the crystal's structure and ground state.", "r²SCAN can give a metal moments that are too large, or that the real one lacks, and can choose the wrong order."], "structure": {"cell": {"a": 3.976, "c": 7.812}, "sites": [["Mn", "1a", 0, 0, 0], ["Pd", "1c", 0.5, 0.5, 0], ["Pd", "1d", 0.5, 0.5, 0.5], ["Pd", "4i", 0, 0.5, 0.2451], ["Sn", "1b", 0, 0, 0.5]], "relaxed_in": "r²SCAN", "starting_structure": "a calculated one from the Alexandria database"}, "values": {"sites": {"Sn": {"isomer_shift_mm_per_s": 1.63, "quadrupole_splitting_mm_per_s": 0.08, "Vzz_1e21_V_per_m2": -0.95, "asymmetry": 0, "Vzz_axis": "along c", "contact_hyperfine_field_T": null}}}, "ground_state": {"method": "r²SCAN", "program": "dft", "energy_above_hull_meV_per_atom": 13, "magnetic_order": "ferromagnetic"}, "notes_on_the_results": {"notes": ["At Sn the calculation gives a contact hyperfine field of −38.6 T, counted as positive along the crystal's net spin moment.", "By Löwdin's projections, Sn's valence shell holds 1.41 s and 2.53 p electrons, of which the p orbital along the axis of Vzz holds 0.87 electrons, and the two across it 0.83 each on average. These counts move charge from anions to cations, so they compare only between sites with like neighbours, and to about 0.03 electron. In our tests an imbalance of under 0.2 electron followed the gradient poorly. In a few test crystals an s electron was worth about +3.6 mm/s of shift, and a p electron −0.4."]}, "run_times": {"this_property": ["r²SCAN single point with electric field gradients, 2 runs (8 atoms, spin-polarised): 31 s (1,536 k-points) and 73 s (3,150 k-points) on 16 vCPUs.", "r²SCAN single point (8 atoms, 784 k-points, spin-polarised): 89 s on 4 vCPUs (AMD EPYC).", "Together these used 34 vCPU-minutes."]}}